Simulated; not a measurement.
{"material": "amorphous SiO₂/largely crystalline HfO₂ with an oxide layer of 75% B and 25% Sm", "family": "dipole layers between amorphous silica and largely crystalline hafnia", "design": {"dopant": "Sm", "codopant": "B", "share": 75}, "added_cations_1e14_per_cm2": {"B": 5.44, "Sm": 1.81}, "method": "Learned potentials made this structure. NEP89 quenched the two films, and PET-MAD relaxed them, and then, with every mass set to 25 u, melted the middle of the stack at 5000 K, held it at 3200 K for 4.5 ps, cooled it to 1400 K in 9 ps and then to 100 K, and relaxed it. r²SCAN in our DFT code at 500 eV (PAW, Γ point, dipole correction) then relaxed it for up to 12 steps, towards 0.12 eV/Å. Atoms tagged 0 stayed where the potentials put them, and those tagged 2 moved as one body. The undoped stacks' and crystalline oxides' values were calculated beforehand in our DFT code, with the same PAW files. A threshold shift is the vacuum step of a blank, which is the same stack with a layer of HfO₂, less this stack's. The learned potential is poor for open 4f shells, so it melted Y in place of Sm, and only the DFT relaxation tells the two apart. There Sm is trivalent, with its 4f electrons held in the core, so their levels are left out of the gap.", "check_against_measurements": "This method missed its check: for six elements, differences between mean shifts were 0.32 V off, where 0.25 was allowed and predicting no change gives 0.44. That supports a large change's direction, and not its size. The other quantities are unchecked. No measured shift was compared for B. No measured shift was compared for Sm.", "limits": "There is no silicon channel, gate metal or fixed charge, and the layer was put at the interface by hand. The potentials have no explicit long-range electrostatics. PET-MAD's energies favour large dipoles more than r²SCAN's do, so it probably exaggerates differences between layers. The slab's free faces can set its gap. The melt's height is fixed by an assumed volume for each oxide, which the added thickness mostly repeats.", "note": "This is one small glass. Its step scatters from glass to glass by 0.6 to 1.2 V, depending on the layer, so only the mean of many is a prediction. A state's shares are as our DFT code divides it among the atoms, and another division would give other shares.", "caution": "Some of these results are doubtful; see the notes after them.", "zero_of_the_shifts": "The blank only adds HfO₂ to HfO₂, which should shift nothing, yet its vacuum step lies 0.26 ± 0.05 V from that of the stack with no layer, for an unknown cause. So the zero of these shifts is unsure by about that much, and those from the blank were mostly more negative than the measured ones. This layer's mean shift is negative from the blank and positive from the stack with no layer, so the calculation doesn't show which way it moves a threshold.", "threshold_shift_of_all_cells_V": {"mean": -0.208, "standard_error": 0.078, "cells": 127, "mean_from_the_stack_with_no_layer": 0.052}, "r2SCAN": {"vacuum_step_hafnia_less_silica_eV": 0.765, "slab_gap_eV": 1.405, "highest_filled_state_shares": {"Si": 0.0, "O": 0.95, "Hf": 0.04, "Sm": 0.0, "B": 0.01}, "lowest_empty_state_shares": {"Si": 0.58, "O": 0.42, "Hf": 0.0, "Sm": 0.0, "B": 0.0}, "threshold_shift_V": -2.161, "largest_force_left_eV_per_angstrom": 0.046, "dopants": {"B": {"effective_coordination_number": 2.93, "oxygen_bond_angstrom": 1.374, "share_of_its_oxygens_on_Si": 0.06, "share_of_its_oxygens_on_Hf": 0.69}, "Sm": {"effective_coordination_number": 5.77, "oxygen_bond_angstrom": 2.332, "share_of_its_oxygens_on_Si": 0.0, "share_of_its_oxygens_on_Hf": 0.82}}, "Si_O_Si_bridges": 46, "oxygens_on_one_Si": 3, "O_O_bonds": 0}, "structure_from_the_learned_potentials": {"cell_angstrom": [10.5, 10.5, 29.0], "elements": "Si O O Si O O O O O O O O O O Si O O O O Si O Si O Si O O O Si O O Si O Si Si O O O O O Si O O Si Si Si Si Si O O O O O O Si Si O O O Si Si Si Si O O O O O O Si Si O O O O Hf O O Hf Hf O O Hf O O O O O Hf Hf O O Hf Hf O O Hf O O O O O Hf O O O Hf Hf Hf O O Hf O O O Hf O O O O O O O O Hf O Hf Hf Hf Hf O O O O O O O O Hf Hf Hf Hf O O O O O O O O O O Sm Sm O B B B O B O B O O B", "tags": "10011111001101001000000010101101100110010001010000011001001111001111100122122122222111111222112121112121222112121222112211221121211122121222111111111111111111111111", "positions_angstrom": [[5.766, 5.133, 9.992], [6.033, 1.217, 6.415], [3.886, 8.082, 8.731], [2.856, 4.298, 12.865], [1.317, 1.082, 12.032], [0.175, 6.499, 11.71], [10.279, 0.385, 9.893], [7.384, 4.706, 10.266], [4.447, 2.524, 8.141], [1.002, 2.716, 5.378], [3.34, 2.754, 12.681], [7.349, 1.97, 11.005], [8.086, 0.843, 8.101], [1.284, 7.777, 9.709], [3.244, 1.565, 8.671], [6.092, 9.52, 7.947], [1.911, 4.586, 11.548], [9.304, 9.105, 8.15], [6.905, 5.936, 6.143], [1.547, 9.244, 5.982], [5.449, 5.414, 8.394], [9.769, 4.477, 8.611], [0.288, 3.91, 7.51], [2.596, 6.413, 6.105], [6.503, 10.422, 12.534], [10.462, 9.365, 5.703], [7.91, 9.983, 10.32], [6.982, 0.121, 7.117], [3.986, 5.488, 12.917], [5.342, 3.789, 10.869], [2.14, 1.703, 5.993], [7.355, 3.745, 12.92], [4.208, 6.861, 12.063], [4.805, 9.402, 8.918], [7.857, 9.764, 6.049], [9.99, 3.968, 12.546], [2.702, 7.439, 11.79], [8.753, 5.523, 7.92], [1.642, 5.239, 5.507], [2.887, 1.474, 11.803], [5.622, 3.816, 6.242], [9.032, 7.354, 6.086], [8.516, 5.862, 6.356], [7.722, 0.496, 11.596], [4.952, 2.414, 6.591], [0.104, 0.146, 11.518], [9.152, 8.893, 6.514], [4.192, 6.049, 6.085], [2.104, 0.169, 5.441], [2.278, 7.878, 5.4], [9.487, 4.816, 5.495], [2.934, 1.844, 10.21], [0.548, 9.107, 11.807], [5.515, 5.344, 6.758], [2.284, 7.912, 8.482], [5.261, 9.497, 10.435], [2.138, 6.531, 7.66], [2.01, 1.713, 7.629], [8.936, 10.349, 9.122], [1.187, 7.709, 11.32], [0.323, 4.88, 11.591], [6.919, 3.503, 11.418], [3.814, 0.082, 8.509], [1.738, 9.137, 7.585], [10.267, 4.462, 10.053], [9.206, 0.498, 12.281], [5.11, 6.416, 10.759], [3.845, 0.217, 12.223], [5.105, 9.698, 12.028], [0.465, 4.179, 5.92], [3.65, 2.209, 5.643], [4.93, 8.209, 12.674], [7.28, 10.137, 23.556], [2.032, 3.126, 23.573], [7.521, 8.396, 19.52], [2.032, 10.13, 23.561], [4.475, 6.622, 23.622], [2.224, 8.412, 19.487], [5.904, 3.126, 22.082], [9.719, 3.129, 23.619], [7.279, 3.133, 23.549], [0.659, 10.131, 22.089], [9.721, 6.633, 23.613], [0.617, 4.87, 18.12], [8.716, 6.683, 19.715], [4.872, 2.201, 15.878], [3.375, 3.123, 19.558], [8.972, 3.745, 14.295], [7.423, 4.942, 19.466], [2.031, 6.633, 23.572], [4.475, 3.12, 23.617], [0.661, 3.132, 22.098], [2.198, 4.807, 19.456], [10.328, 5.201, 14.933], [10.044, 4.88, 21.804], [4.84, 10.016, 18.326], [2.068, 8.378, 21.609], [8.793, 8.265, 17.595], [8.702, 10.082, 19.508], [7.548, 9.251, 15.821], [7.316, 8.38, 21.604], [10.15, 6.669, 18.317], [10.042, 8.382, 21.798], [3.384, 6.515, 19.567], [2.071, 4.883, 21.616], [8.574, 8.381, 23.186], [3.324, 1.373, 23.194], [7.543, 1.42, 19.458], [3.435, 10.205, 19.789], [7.318, 4.888, 21.6], [2.277, 1.387, 19.509], [4.475, 10.123, 23.62], [3.588, 8.459, 18.005], [9.721, 10.131, 23.612], [8.571, 1.381, 23.183], [7.315, 1.381, 21.598], [8.68, 3.277, 19.453], [6.172, 6.668, 19.983], [10.043, 1.384, 21.799], [4.788, 1.374, 21.798], [0.907, 10.12, 19.904], [6.037, 5.05, 18.014], [4.793, 4.877, 21.807], [3.324, 8.372, 23.195], [8.65, 5.301, 17.586], [4.839, 6.754, 18.155], [8.571, 4.88, 23.186], [10.146, 10.2, 18.011], [5.905, 10.126, 22.087], [0.874, 3.099, 19.948], [6.22, 3.134, 19.909], [0.906, 6.656, 19.954], [2.068, 1.385, 21.61], [4.791, 8.374, 21.804], [8.763, 1.404, 17.791], [7.281, 6.632, 23.565], [3.219, 4.777, 17.559], [0.662, 6.631, 22.095], [5.91, 6.627, 22.092], [3.327, 4.874, 23.2], [10.158, 3.035, 18.09], [6.184, 10.102, 19.976], [7.688, 4.537, 15.571], [0.768, 8.387, 18.009], [10.229, 2.738, 15.971], [6.207, 1.207, 17.976], [7.676, 6.864, 15.998], [4.194, 6.434, 16.266], [1.946, 4.348, 14.182], [8.636, 1.69, 14.738], [0.854, 1.39, 18.085], [4.883, 3.202, 17.956], [6.915, 0.743, 15.843], [10.152, 0.249, 16.007], [3.099, 5.7, 16.484], [1.164, 5.162, 15.009], [9.741, 1.47, 15.607], [3.552, 1.195, 17.626], [7.977, 5.573, 16.376], [6.127, 8.367, 18.05], [7.954, 8.148, 16.43], [4.813, 10.356, 16.178], [1.868, 5.932, 15.91], [4.295, 1.104, 16.409]]}, "structure_after_r2SCAN": {"cell_angstrom": [10.5, 10.5, 29.0], "elements": "Si O O Si O O O O O O O O O O Si O O O O Si O Si O Si O O O Si O O Si O Si Si O O O O O Si O O Si Si Si Si Si O O O O O O Si Si O O O Si Si Si Si O O O O O O Si Si O O O O Hf O O Hf Hf O O Hf O O O O O Hf Hf O O Hf Hf O O Hf O O O O O Hf O O O Hf Hf Hf O O Hf O O O Hf O O O O O O O O Hf O Hf Hf Hf Hf O O O O O O O O Hf Hf Hf Hf O O O O O O O O O O Sm Sm O B B B O B O B O O B", "tags": "10011111001101001000000010101101100110010001010000011001001111001111100122122122222111111222112121112121222112121222112211221121211122121222111111111111111111111111", "positions_angstrom": [[5.673, 5.138, 9.999], [6.033, 1.217, 6.415], [3.886, 8.082, 8.731], [2.709, 4.312, 12.937], [1.268, 1.082, 12.024], [0.064, 6.509, 11.634], [10.246, 0.398, 9.901], [7.28, 4.749, 10.304], [4.447, 2.524, 8.141], [1.002, 2.716, 5.378], [3.216, 2.773, 12.724], [7.296, 1.998, 11.038], [8.086, 0.843, 8.101], [1.278, 7.793, 9.7], [3.244, 1.565, 8.671], [6.092, 9.52, 7.947], [1.771, 4.566, 11.606], [9.304, 9.105, 8.15], [6.905, 5.936, 6.143], [1.547, 9.244, 5.982], [5.449, 5.414, 8.394], [9.769, 4.477, 8.611], [0.288, 3.91, 7.51], [2.596, 6.413, 6.105], [6.44, 10.433, 12.516], [10.462, 9.365, 5.703], [7.872, 10.011, 10.318], [6.982, 0.121, 7.117], [3.868, 5.48, 12.951], [5.229, 3.745, 10.768], [2.14, 1.703, 5.993], [7.044, 3.873, 12.905], [4.1, 6.85, 12.098], [4.805, 9.402, 8.918], [7.857, 9.764, 6.049], [9.728, 4.011, 12.47], [2.6, 7.428, 11.82], [8.753, 5.523, 7.92], [1.642, 5.239, 5.507], [2.829, 1.497, 11.81], [5.622, 3.816, 6.242], [9.032, 7.354, 6.086], [8.516, 5.862, 6.356], [7.672, 0.515, 11.611], [4.952, 2.414, 6.591], [0.051, 0.152, 11.531], [9.152, 8.893, 6.514], [4.192, 6.049, 6.085], [2.104, 0.169, 5.441], [2.278, 7.878, 5.4], [9.487, 4.816, 5.495], [2.906, 1.846, 10.207], [0.471, 9.106, 11.786], [5.515, 5.344, 6.758], [2.284, 7.912, 8.482], [5.237, 9.492, 10.438], [2.138, 6.531, 7.66], [2.01, 1.713, 7.629], [8.918, 10.346, 9.134], [1.106, 7.707, 11.308], [0.188, 4.885, 11.605], [6.782, 3.517, 11.398], [3.814, 0.082, 8.509], [1.738, 9.137, 7.585], [10.246, 4.413, 10.043], [9.154, 0.498, 12.29], [4.971, 6.387, 10.772], [3.807, 0.245, 12.204], [5.048, 9.697, 12.03], [0.465, 4.179, 5.92], [3.65, 2.209, 5.643], [4.844, 8.208, 12.661], [6.731, 10.711, 23.442], [1.483, 3.7, 23.46], [6.972, 8.957, 19.41], [1.483, 10.704, 23.448], [3.926, 7.197, 23.509], [1.699, 8.97, 19.391], [5.355, 3.7, 21.968], [9.17, 3.704, 23.506], [6.73, 3.707, 23.436], [0.11, 10.705, 21.976], [9.172, 7.207, 23.5], [0.156, 5.452, 17.95], [8.178, 7.228, 19.616], [4.293, 2.699, 15.681], [2.821, 3.708, 19.391], [8.673, 4.101, 14.232], [6.905, 5.496, 19.368], [1.483, 7.207, 23.458], [3.926, 3.695, 23.504], [0.112, 3.706, 21.985], [1.677, 5.412, 19.355], [10.114, 5.516, 14.647], [9.496, 5.455, 21.69], [4.294, 10.567, 18.204], [1.519, 8.952, 21.496], [8.255, 8.785, 17.506], [8.15, 10.643, 19.404], [7.065, 9.735, 15.685], [6.767, 8.954, 21.491], [9.618, 7.221, 18.229], [9.494, 8.956, 21.684], [2.861, 7.103, 19.542], [1.522, 5.457, 21.503], [8.025, 8.955, 23.073], [2.775, 1.947, 23.081], [7.0, 1.978, 19.342], [2.892, 10.778, 19.666], [6.769, 5.462, 21.487], [1.752, 1.963, 19.404], [3.926, 10.697, 23.506], [3.054, 8.988, 17.91], [9.172, 10.705, 23.499], [8.022, 1.955, 23.07], [6.766, 1.956, 21.484], [8.15, 3.829, 19.35], [5.626, 7.236, 19.862], [9.494, 1.958, 21.686], [4.239, 1.948, 21.685], [0.366, 10.678, 19.793], [5.596, 5.659, 17.867], [4.244, 5.451, 21.694], [2.775, 8.947, 23.082], [8.19, 5.791, 17.467], [4.312, 7.306, 18.089], [8.022, 5.455, 23.073], [9.639, 10.742, 17.965], [5.357, 10.701, 21.974], [0.331, 3.706, 19.829], [5.686, 3.705, 19.778], [0.364, 7.209, 19.844], [1.519, 1.96, 21.496], [4.243, 8.949, 21.691], [8.239, 1.961, 17.664], [6.732, 7.206, 23.452], [2.799, 5.554, 17.474], [0.113, 7.206, 21.982], [5.361, 7.201, 21.979], [2.778, 5.448, 23.086], [9.639, 3.618, 18.004], [5.635, 10.672, 19.855], [7.358, 5.019, 15.406], [0.243, 8.924, 17.916], [9.794, 3.181, 15.886], [5.676, 1.747, 17.85], [7.296, 7.353, 15.838], [3.855, 7.074, 16.088], [1.741, 4.446, 14.21], [8.317, 2.059, 14.582], [0.309, 1.96, 18.024], [4.368, 3.782, 17.762], [6.426, 1.286, 15.695], [9.76, 0.69, 15.968], [2.766, 6.335, 16.275], [0.938, 5.447, 14.818], [9.357, 1.884, 15.522], [2.994, 1.729, 17.478], [7.563, 6.063, 16.236], [5.597, 8.937, 17.934], [7.484, 8.645, 16.307], [4.258, 10.864, 16.06], [1.611, 6.386, 15.546], [3.728, 1.613, 16.258]]}, "notes_on_the_results": {"known_limit": "Where our DFT code holds a lanthanide's 4f shell in the core, it uses pslibrary's PAW files with an added f projector. That projector was set by agreement with VASP, so a repeat in VASP isn't wholly independent. "}, "run_times": ["melt and quench of 2 cells with the learned potential PET-MAD, 64 runs (164 atoms): 2,184 to 7,458 s each on 4 vCPUs (AMD EPYC, Intel Xeon).", "r²SCAN relaxation in our DFT code, 128 runs (164 atoms): 127 to 865 s each on 16 vCPUs (AMD EPYC, Intel Xeon).", "HSE06 single point in our DFT code, 4 runs (164 atoms): 640 to 742 s each on 16 vCPUs (AMD EPYC, Intel Xeon)."]}